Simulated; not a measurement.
{"formula": "Li4Cu3AcF12", "space_group": "Im-3", "property": "optical response and colour of a metal", "method": {"name": "r²SCAN+U (U = 3 eV on Cu)", "program": "dft", "known_error": "In our tests on 21 metals, its reflectance near 633 nm missed the measured one by 4 percentage points in the median, but by 19 to 28 in copper, TiN and AuAl₂, and in an earlier test by 38 in VN."}, "notes": ["The spectrum is that of independent particles, without local fields or spin–orbit coupling. The free electrons' damping isn't calculated, but taken as 0.1 eV. The transitions between bands are smeared by 0.1 eV, and their lifetimes, which would smooth peaks and dips, are left out.", "A reflectance is a flat surface's at normal incidence, and the colour is that of its mirror reflection in daylight. They and ε are means over polarisations. The film is free-standing and has that mean ε, and the sunlight is AM1.5G. The sphere is far smaller than the wavelength, and a value for a range is a mean over photon energy.", "These are the figures of the magnetic order that is given, and can change much with that order. The plasma energy and colour can be far off if the moments are false.", "The lowest plasmon is taken as the first energy at which ε₁ rises through zero with an ε₂ under 2, or under 5 if that zero is sharp. The strongest peak of energy loss can lie far higher. Over 8 eV ε₁ often grazes zero, so the plasmon can be many eV wide, and another zero could have counted. Its energy hasn't been tested against measurement.", "The remaining notes are on the crystal's structure and ground state.", "r²SCAN+U can choose the wrong magnetic order, or give one to a crystal that really has none."], "caution": "The crystal's structure or ground state is in some doubt; see the notes after the results.", "structure": {"cell": {"a": 7.504}, "sites": [["Li", "8c", 0.25, 0.25, 0.25], ["Cu", "6b", 0, 0.5, 0.5], ["Ac", "2a", 0, 0, 0], ["F", "24g", 0, 0.1755, 0.3033]], "relaxed_in": "r²SCAN+U (U = 3 eV on Cu)", "starting_structure": "a calculated one from the Alexandria database"}, "values": {"unscreened_plasma_energy_of_free_electrons_eV": 0.15, "lowest_plasmon_eV": 21.98, "interband_onset_eV": 8.92, "reflectance_percent": {"450 nm": 6, "550 nm": 6, "633 nm": 6, "650 nm": 6}, "permittivity_at_633_nm": {"ε1": 2.6, "ε2": 0.0}, "interband_ε2": {"0.5 eV": 0.0, "0.75 eV": 0.0, "1 eV": 0.0, "1.25 eV": 0.0, "1.5 eV": 0.0, "2 eV": 0.0, "3 eV": 0.02, "5 eV": 0.7}, "colour_CIELAB": {"L*": 29, "a*": 0, "b*": -1, "C*": 1}, "sunlight_absorbed_by_an_opaque_piece_percent": 94, "daylight_through_a_10_nm_film_percent": 99, "absorption_of_a_small_sphere_in_water_um2_per_um3": {"400 to 700 nm": 0.04, "700 to 1350 nm": 0.0}, "mean_interband_ε2_from_800_to_2500_nm": 0.0}, "ground_state": {"method": "r²SCAN+U", "program": "dft", "energy_above_hull_meV_per_atom": 39, "magnetic_order": "ferromagnetic", "kind_of_order_is_decided_in_this_method": false}, "notes_on_the_results": {"notes": ["With the transitions between bands, the lowest plasmon lies at 21.98 eV, where the mean ε₁ rises through zero and ε₂, with the free electrons' part, is 2.0. With such a loss a zero counts only if its width is under a fifth of its energy, and this one's width is 1.24 eV.", "Up to 8 eV, the mean ε₂ of the transitions between bands has local peaks of 0.88 at 4.9 eV and 0.74 at 5.4 eV. It first reaches 1 at 8.92 eV. A clear window, in which it stays under 1 just above the plasmon, is looked for only where the plasmon lies under 5 eV.", "Between 0.5 and 5 eV, a small sphere of it in water absorbs with its most prominent peak at 4.92 eV, where its cross-section for each volume is 11 μm² per μm³ and ε is 2.9 + 0.87i. The sphere's plasmon needs ε₁ near −3.5 and a small ε₂.", "The remaining notes are on the crystal's structure and ground state.", "The lowest calculated mixture of competing phases rests on the fitted energy of Cu, with which that metal's compounds are usually off by 0.1 eV for each of its atoms, and seldom by over 0.3. Alloys and other metal-rich compounds of Cu are left out in r²SCAN+U, and one of them might lower the mixture.", "The magnetic order is undecided, since the lowest states are too close to rank with confidence.", "The ground state's Fermi level lies less than 0.1 eV above a gap of about 2.9 eV, with 1 electron between them for every 20 atoms, and less than 0.1 eV below a gap of about 2.7 eV, with 2 holes between them for every 20 atoms. A functional without exact exchange, or a high symmetry, can spread out a carrier that the real crystal traps.", "The crystal comes out as a metal with its U, which suits insulators: a U favours moments, and an order of charges or orbitals that would open a gap can be missed."]}, "run_times": {"this_property": ["r²SCAN+U single point with independent-particle optics (20 atoms, 8×8×8 k-mesh, 83 empty bands, k·p interpolation between the k-points, spin-polarised): 16 min on 16 vCPUs (Intel Xeon)."]}}